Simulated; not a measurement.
{"formula": "Ba2Sn", "space_group": "Pnma", "property": "electronic permittivity and Born charges", "method": {"name": "HSE06 perturbation theory, with the ions held, on the structure from r²SCAN", "program": "dft", "known_error": "In our tests of HSE06 on 19 crystals without moments, the electronic permittivity was typically 2% from the measured one, and at worst 35% too low."}, "notes": ["The structure's stability wasn't tested in HSE06.", "The remaining notes are on the crystal's structure and ground state.", "The ground state's two gaps alone don't show whether spin–orbit coupling has inverted the bands."], "caution": "Some of these results are doubtful; see the notes after them.", "structure": {"cell": {"a": 8.816, "b": 5.672, "c": 10.656}, "sites": [["Ba", "4c", 0.0202, 0.25, 0.178], ["Ba", "4c", 0.1533, 0.25, 0.5795], ["Sn", "4c", 0.2491, 0.25, 0.8975]], "relaxed_in": "r²SCAN", "starting_structure": "a calculated one from the Materials Project"}, "values": {"electronic_permittivity": null, "refractive_index": null, "principal_refractive_indices": null, "birefringence": null, "reflectance_below_the_gap": null, "electronic_polarisability_Å3_per_formula_unit": null, "electronic_permittivity_tensor": null, "born_charges_e": null}, "ground_state": {"method": "r²SCAN", "program": "dft", "energy_above_hull_meV_per_atom": 0, "magnetic_order": "none"}, "notes_on_the_results": {"notes": ["The numbers that follow are only as calculated, and are too unsure to count as results. The response to a field didn't converge with the k-points of our usual mesh, and no finer one was run.", "Electronic permittivity ε∞, with the ions held: 13.57 along a, 13.05 along b and 12.93 along c, with a mean of 13.18. Well below the gap and above the vibrations, the mean gives a refractive index of 3.631, and the birefringence is 0.088.", "Born charges in e, as means over directions: Ba1 +2.43 (principal values +2.21, +2.25 and +2.83), Ba2 +1.72 (principal values +1.60, +1.62 and +1.95), Sn −4.16.", "Where the gap without exact exchange is narrow or closed, as it is here, HSE06's electronic permittivity can be far off.", "Spin–orbit coupling may invert the bands, and these values, which leave it out, could then be far off.", "The remaining notes are on the crystal's structure and ground state.", "In r²SCAN, a gap as narrow as this crystal's is often half the real one, or less."]}, "run_times": {"this_property": ["HSE06 single point (12 atoms, 16 k-points): 22 s on 16 vCPUs (AMD EPYC).", "HSE06 DFPT permittivity and Born charges with their ground state (12 atoms, 16 k-points): 25 min on 32 vCPUs (AMD EPYC).", "Together these used 14 vCPU-hours."]}}